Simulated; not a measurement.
{"formula": "CuTaS2", "space_group": "P6_3/mmc", "property": "relaxed structure and formation energy", "method": {"name": "r²SCAN", "program": "dft", "known_error": "On compounds other than oxides and halides in our tests, it missed measured formation enthalpies by 0.06 eV per atom and volumes by 1.6% on average. Its competing phases and elements may have used any of our builds. Put on one zero, their energies agreed within 0.13 meV per atom in nine of ten, but about one magnetic run in fifty ended in another state."}, "notes": ["A learned potential took the relaxation's first steps, and DFT finished it. No distortion of lower symmetry was looked for, except any that an order of spins or orbitals brings, so the crystal may be unstable against one.", "The values with spin–orbit coupling rest on a further run, with no atom moved. All the others leave it out.", "The hull is built from a list of measured and predicted phases of these elements, in the same method. Most of those were relaxed by a learned potential and then loosely by DFT, which in a few left the potential's cell as it was.", "In our tests the cohesive energies of 22 transition metals missed by 0.4 eV per atom on average, and a compound carries its elements' errors in proportion.", "The formation energy is relative to fcc Cu, bcc Ta and orthorhombic S₈.", "r²SCAN puts Cu's and Ag's filled d levels too high, so such a compound's gap is typically 0.6 to 1.1 eV too narrow, and can close."], "caution": "Some of these results are doubtful; see the notes after them.", "values": {"formation_energy_eV_per_atom": -0.865, "energy_above_hull_meV_per_atom": 95, "cohesive_energy_eV_per_atom": 5.3, "band_gap_eV": 0.0, "states_at_fermi_level_per_eV_per_atom": 0.03, "unenhanced_sommerfeld_coefficient_mJ_per_K2_per_mol_of_atoms": 0.08, "density_g_per_cm3": 7.23, "volume_Å3_per_atom": 17.72, "magnetic_order": "none", "formation_energy_with_spin_orbit_eV_per_atom": -0.858, "band_gap_with_spin_orbit_eV": 0.0, "states_at_fermi_level_with_spin_orbit_per_eV_per_atom": 0.05, "dimensions_of_bonding": 3, "is_polar": false, "nearest_neighbours_Å": {"Cu–S": 2.15, "Ta–S": 2.47}, "neighbours": {"Cu": "2 S at 2.15 Å (180° apart)", "Ta": "6 S at 2.47 Å and 6 Ta at 3.33 Å [TaS₆ trigonal prism]", "S": "1 Cu at 2.15 Å and 3 Ta at 2.47 Å"}, "shortest_distances_of_other_pairs_Å": {"Cu–Cu": 3.33}, "lowest_mixture_of_other_formulas": [{"formula": "Cu2Ta3S6", "space_group": "Cmc2_1", "share_of_atoms": 0.917, "formation_energy_eV_per_atom": -1.046, "structure_is_from": "the Materials Project"}, {"formula": "Cu", "share_of_atoms": 0.083}], "energy_above_that_mixture_meV_per_atom": 95}, "structure": {"cell": {"a": 3.328, "c": 14.78}, "sites": [["Cu", "2a", 0, 0, 0], ["Ta", "2c", "1/3", "2/3", 0.25], ["S", "4e", 0, 0, 0.1452]], "relaxed_in": "r²SCAN", "before_relaxation": {"source": "a guess, made by putting other elements into a known structure and scaling its cell", "space_group": "P6_3/mmc", "cell": {"a": 3.345, "c": 14.788}, "sites": [["Cu", "2a", 0, 0, 0], ["Ta", "2c", "1/3", "2/3", 0.25], ["S", "4e", 0, 0, 0.1453]]}}, "notes_on_the_results": {"notes": ["The states at the Fermi level are averaged over about 0.1 eV. Its bands overlap so little that this average may be what gives it most of them, so they and the Sommerfeld coefficient are only rough.", "Through its 6 S, Ta shares edges with 6 Ta. That count leaves out Cu.", "Another structure of this formula, one from the Materials Project in space group P6_3mc, lies 43 meV per atom below the crystal. That structure has a formation energy of −0.907 eV per atom and 16.2 Å³ per atom, and is listed with 8 atoms in its primitive cell. On its own mesh of k-points, that structure's gap is zero in r²SCAN.", "No lower state came from starting with parallel spins.", "Any gap is under 0.05 eV, as the valence and conduction bands touch or nearly do. They are at most 0.04 eV apart.", "With spin–orbit coupling it has no gap, as the valence and conduction bands overlap by at least 0.11 eV."]}, "run_times": {"relaxation_and_ground_state": ["The learned potential PET-MAD, first guess at the structure, which DFT may not use (8 atoms): 12 s on 4 vCPUs (Intel Xeon).", "r²SCAN single point, 6 runs (8 atoms): from 4 s (363 k-points, light settings) to 9 s (363 k-points, spin-polarised, light settings) on 4 vCPUs (AMD EPYC), summing to 38 s.", "r²SCAN relaxation (8 atoms, 162 k-points, 6 steps): 6 s on 4 vCPUs (AMD EPYC).", "r²SCAN single point with band energies, 4 runs (8 atoms, 432 k-points): from 6 s (bands at 34 k-points) to 15 s (bands at 43 k-points) on 4 vCPUs (AMD EPYC), summing to 43 s.", "r²SCAN single point with band energies (8 atoms, 432 k-points, bands at 411 k-points): 10 s on 16 vCPUs (Intel Xeon).", "r²SCAN single point with density of states (8 atoms, 162 k-points, 1,296-point k-mesh for the density of states): 10 s on 4 vCPUs (AMD EPYC).", "r²SCAN+SOC single point with density of states (8 atoms, 162 k-points, 1,296-point k-mesh for the density of states): 29 s on 16 vCPUs (Intel Xeon).", "r²SCAN+SOC single point with band energies (8 atoms, 162 k-points, bands at 11 k-points): 13 s on 4 vCPUs (AMD EPYC).", "Together these used 19 vCPU-minutes."]}}